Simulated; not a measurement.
{"formula": "C8H4CuN2O4", "space_group": "Pnma", "property": "Bader charges", "method": {"name": "r²SCAN+rVV10, with Bader's analysis of the density", "program": "our DFT code", "known_error": "In our tests on over 100 crystals, our DFT code's and VASP's mean charges of an element differed by 0.01 e in the median, and by about 0.3 e at most, in perchlorates, where our DFT code's match a calculation with all the electrons."}, "notes": ["Sites are numbered by element in the order of the structure's list, and are given only where an element's atoms differ by 0.05 e or more.", "A Bader charge is not an oxidation state: in a salt it's usually smaller, and in an alloy it also counts how the atoms share the space.", "Our own script averages the atoms' charges, and gives any maximum of the density on a bond between two like atoms of a non-metal or metalloid to those atoms.", "The remaining notes are on the crystal's structure and ground state.", "Without a U, the gap in r²SCAN+rVV10 of a compound with moments on an open d shell can be several times too narrow.", "r²SCAN+rVV10 can choose the wrong magnetic order, or give one to a crystal that really has none."], "values": {"mean_charges_e": {"Cu": 1.17, "C": 0.73, "O": -1.23, "N": -1.3, "H": 0.14}, "charges_of_unlike_sites_e": {"C1": 1.0, "C2": 0.92, "C3": 0.82, "C4": 0.78, "C5": 0.58, "C6": 0.58, "O1": -1.23, "O2": -1.2, "O3": -1.26, "O4": -1.23}, "mean_basin_volumes_Å3": {"Cu": 10.0, "C": 8.4, "O": 16.3, "N": 11.9, "H": 5.0}}, "structure": {"cell": {"a": 7.318, "b": 6.687, "c": 15.242}, "sites": [["Cu", "4c", 0.081, 0.25, 0.1753], ["C", "4c", 0.0263, 0.25, 0.5007], ["C", "4c", 0.1485, 0.25, 0.4208], ["C", "4c", 0.3677, 0.25, 0.0598], ["C", "4c", 0.4851, 0.25, 0.1349], ["C", "8d", 0.0373, 0.6468, 0.1096], ["C", "8d", 0.1607, 0.6464, 0.2477], ["O", "4c", 0.049, 0.25, 0.5803], ["O", "4c", 0.1961, 0.25, 0.0543], ["O", "4c", 0.3162, 0.25, 0.4098], ["O", "4c", 0.4387, 0.25, 0.2151], ["N", "8d", 0.0987, 0.5441, 0.1786], ["H", "8d", -0.0178, 0.564, 0.0551], ["H", "8d", 0.2071, 0.5622, 0.3041]], "relaxed_in": "r²SCAN+rVV10", "starting_structure": "a measured one from the Crystallography Open Database"}, "ground_state": {"method": "r²SCAN+rVV10", "program": "our DFT code", "energy_above_hull_meV_per_atom": 333, "magnetic_order": "antiferromagnetic"}, "run_times": {"this_property": ["Our DFT code, r²SCAN+rVV10 single point with Bader charges (152 atoms, 32 k-points, spin-polarised): 6.3 min on 16 vCPUs (AMD EPYC)."]}}